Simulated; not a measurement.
{"film": "amorphous In–Nb oxide (In:Nb = 5:1)", "defect": "one added H", "series": "Added H atoms in amorphous In–Nb oxide (In:Nb = 5:1), from site to site", "method": "Plane-wave PAW DFT in our DFT code, at the one k-point (¼, ¼, ¼) and at the film's own fixed lattice. r²SCAN found the structures, with the middle of a smooth cutoff at 330 eV in the searches and then at 540 eV. HSE06, DD-PBE0 and HISS are single points at those structures, at 510 eV. DD-PBE0 has 1/ε∞ = 0.242 of exact exchange, by the film's calculated ε∞, and HISS is a double range-separated hybrid. An even number of electrons was relaxed without spin, and then tested for a lower magnetic state in r²SCAN, but in the hybrids' single points only at saddles with a narrow gap, and where Nb has about a fifth or more of r²SCAN's highest filled level. \"HSE06, relaxed\" is no single point, but has each structure converged again in HSE06. At each charge DFT relaxed starting structures about the site, and for a full shell that stayed there a learned potential proposed more. The lowest form at the site was taken, which needn't be the lowest in the cell. Where hops were searched, it then settled, step by step, into any lower minimum that it reaches with its electrons kept, either over less than 0.2 eV or, if that minimum is no hop away, by a way no higher than its lowest hop. Values are for the settled form unless they say otherwise. No search was made for single electrons on one or two Nb ions, which r²SCAN may not hold. H was searched throughout one sphere, of radius 3.5 Å about an O, so its forms lie at different places. At +1 it's a hydroxyl. At −1 it was searched as H⁻ on metal, and separately as a hydroxyl beside two electrons that metals trap within 4.2 Å of the H, and a level takes the lower of those in each method unless it says otherwise. That second search mostly began by drawing two metals together as the O between them made way, or by making room for a lone pair on any Sn, Sb or Ge. It had no learned potential, hops or settling, so how fast its form arises is unknown, and charge 0 wasn't started from it. A hop moves an O or H by over 1.5 Å to another site, or changes what an H is bonded to. It keeps any trapped electrons at every minimum and saddle on its way, and in r²SCAN has a barrier back of at least 0.15 eV. Its barrier is r²SCAN's highest saddle over the start, with no zero-point energy or correction for images. Where it has several, those within 0.1 eV of that one were tested too, and some lower ones, as where its prefactor is large. Its rate adds the waiting time over any of them that lengthens the wait by a quarter or more in some method. An untested one may still be the slowest. A rate is along that one way, and counts no time in any minimum but the start. A hop's end may fall further. A single hop may be undone, so these aren't the activation energies of diffusion. Climbing-image nudged elastic bands (NEBs) ran towards the likeliest neighbouring minima. A saddle was sought at each hump, and any that converged was relaxed down both sides, until saddles, or NEBs with no hump, joined the two ends, or a few rounds had run. The lowest hops found are given, with each sort of end in turn. Rates are from harmonic transition-state theory with quantum modes and no thermal expansion, times Skodje and Truhlar's tunnelling factor for a parabolic barrier. A prefactor is one saddle's rate divided by exp(−barrier/kT), so it includes the zero-point energy, which the barrier leaves out. Every method's rate has r²SCAN's prefactor, in which any other mode within 15 cm⁻¹ of zero counts as 15. The modes are the whole cell's, at the lower cutoff. Structures and charges are r²SCAN's. A metal counts as bonded to O and to H within 2.65 and 2.45 Å for In and 2.65 and 2.35 Å for Nb. A bond to O is broken or made if it passes that by 0.15 Å on both sides. Coordinates are in Å from the O, the vacant site, the H or the middle of two H.", "film's_making": "The film is modelled by 6 cubic and periodic cells of 160 atoms, with no surface and no hydrogen of their own. They're fully oxidised (In at +3, Nb at +5), so no cation dopes them, and they have no carriers. A learned potential cooled each from a melt, at 30 K/ps from 1,900 to 700 K, at no pressure. Its cations began mixed at random, and cells so small can't show whether they would separate. r²SCAN relaxed the cells to zero pressure, though a cube keeps a shear stress, mostly of 1 to 2 GPa, and aged them: it put a vacancy (neutral, and +2) or a proton at each O, or a hydride beside each metal atom, relaxed, undid that and relaxed again, and kept forms that were over 0.04 eV lower with no O–O or metal–metal bond. A wider search can still find lower ones. A sputtered or ALD film isn't made so, and its structure may differ.", "known_errors": "A random sample of defects was repeated, across some tens of amorphous oxides of In or Sn with various other cations. At the same structures, 55 r²SCAN barriers differed in VASP by 0.04 eV (root mean square; 5% of their mean). Against the RPA at the same structures, 227 barriers differed by 14% of their mean in r²SCAN, 8% in HSE06, 7% in DD-PBE0 and 18% in HISS (root mean squares). On average r²SCAN's were 7% lower, and HISS's 7% higher. The following tests are of the same methods in amorphous In–Ga–Zn oxides, and not in this film. At 34 sites r²SCAN's search was repeated with twice the effort and another seed. Of their 50 lowest barriers, 37 stayed within 0.05 eV. The rest moved by a median of 24%, and three several-fold, mostly as the defect began in another form. At the full cutoff and with opposite finite differences, 12 hops' r²SCAN prefactors moved by 0.08 of a decade (root mean square; 20%), but the harmonic approximation itself wasn't tested. Converged again in cells eight times as large, in r²SCAN at the lower cutoff, 61 barriers moved by 0.10 eV (root mean square; 12% of their mean), and most where the defect rearranges the film widely. Nine more had saddles whose filled level lay over r²SCAN's conduction edge or within 0.3 eV of it, and at least four of those ionised. Even with their electrons kept at the defect, the nine fell by 25% on average (17% in HSE06 at those structures), and two by over 75%. ", "lab_check": "Nothing that this method gives for defects in this film has been checked against measurements. Against six measured amorphous oxides with Sn or Mg, HSE06's gaps were on average 31% too narrow, and HISS's and DD-PBE0's 12 and 15% off (root mean squares). What follows is of the same method in oxides of In, Ga and Zn alone. We found no measurement of single hops in a film, or of H⁻'s, so only H⁺'s long-range diffusion was tested. For H⁺ in crystalline In₂O₃, HSE06's diffusivity at 450 °C was 6 times the measured one, within our bar of 30 times, but its activation energy was 44% (0.21 eV) too high, which misses our bar of 25%. In amorphous InGaZnO₄, HSE06's diffusivity (a geometric mean of eight cells) was off from four measured ones by a factor of 12 (from the logarithms' root mean square), within the bar of 30, being about 12 times too low at 100 °C and 19 times too high at 400. Its activation energy was 54% (0.44 eV) over the slope through those four, which misses the bar of 25%, and the other methods' were 46 to 68% over. The search was widened after the first comparison, in which HSE06 had a factor of 14 and 61%. The four are from one study, by way of a later paper's figure, of films rich in H whose ratio we took to be 1:1:1, and don't lie on one line: deuterium's slope up to 200 °C is 0.89 eV, and H's from 300 °C is 1.29. In crystalline ZnO, where we set no bar as measured slopes disagree, HSE06's diffusivity at 300 °C was about 85 times two measured ones, which traps may lower. Models of films' anneals and transistors' drift that were built on like calculations have missed their tests against measurements.", "cell": {"atoms": "In50 Nb10 O100", "side_Å": 12.84, "film's_density_g/cm³": 6.45}, "site": "cell 2, site 125, an O that was chosen at random, apart from its cell's others", "charges": [{"charge": "+1", "start": {"hydrogen_is": "a hydroxyl", "hydrogen": [{"nearest_O_Å": 1.004, "next_O_Å": 1.57, "between_those_O_Å": 2.55, "nearest_O's_metals": "In at 2.19 Å (6 O), In at 2.22 Å (5 O), In at 2.29 Å (5 O)", "Bader_charge_e": 0.63}]}, "search": "16 relaxations at neighbouring places, 46 NEBs and 46 saddles", "hops": [{"hop": "the proton moves to another O", "saddles_on_the_way": 2, "at_the_highest": "H turns on its O", "H_moves_Å": [4.56], "film's_change": {"furthest_move": "O by 0.64 Å", "move_over_0.5_Å": "2 O and 2 In", "bonds_broken": "5 In–O", "bonds_made": "4 In–O"}, "saddle": {"its_unstable_mode_moves_most": "H", "hydrogen": [{"nearest_O_Å": 0.967, "next_O_Å": 2.2, "between_those_O_Å": 2.96, "nearest_O's_metals": "In at 2.11 Å (6 O), In at 2.14 Å (5 O)", "Bader_charge_e": 0.56}], "atoms_within_3.5_Å_of_the_moving_H_xyz": "H 0.00 0.00 0.00; O 0.78 -0.53 0.24; O -0.51 1.32 -1.69; O -1.96 -1.13 -0.46; In -0.13 -2.31 -0.41; In -0.21 2.35 0.14; O -1.47 1.24 1.49; In 2.34 -0.23 -1.21; In -2.40 -0.69 1.56; In -2.30 0.22 -1.93; O 2.57 1.69 -0.51; O -1.10 -2.69 1.49; O 1.52 -1.83 -2.29; O 2.53 -0.31 2.39", "imaginary_wavenumber_cm⁻¹": 220}, "end": {"hydrogen_is": "a hydroxyl", "hydrogen": [{"nearest_O_Å": 1.031, "next_O_Å": 1.5, "between_those_O_Å": 2.53, "nearest_O's_metals": "In at 2.12 Å (5 O), In at 2.14 Å (4 O)", "Bader_charge_e": 0.63}]}, "end_over_the_start_eV": {"r²SCAN": 0.43, "HSE06": 0.4, "DD-PBE0": 0.41, "HISS": 0.33, "HSE06, relaxed": 0.35}, "barrier_eV": {"r²SCAN": 0.98, "HSE06": 0.92, "DD-PBE0": 0.92, "HISS": 0.84, "HSE06, relaxed": 0.86}, "barrier's_range_across_methods": {"eV": 0.14, "percent_of_their_mean": 15}, "zero-point_change_eV": 0.02, "rates": {"100 °C": {"prefactor_THz": 3.5, "log10_of_the_rate_per_second": {"r²SCAN": -0.7, "HSE06": 0.2, "DD-PBE0": 0.1, "HISS": 1.1, "HSE06, relaxed": 0.9}, "range_in_decades": 1.9, "H's_rate_over_D's": 1.1}, "250 °C": {"prefactor_THz": 4.5, "log10_of_the_rate_per_second": {"r²SCAN": 3.2, "HSE06": 3.8, "DD-PBE0": 3.8, "HISS": 4.5, "HSE06, relaxed": 4.3}, "range_in_decades": 1.3, "H's_rate_over_D's": 1.0}, "400 °C": {"prefactor_THz": 5.2, "log10_of_the_rate_per_second": {"r²SCAN": 5.4, "HSE06": 5.9, "DD-PBE0": 5.8, "HISS": 6.4, "HSE06, relaxed": 6.2}, "range_in_decades": 1.0, "H's_rate_over_D's": 1.1}}}, {"hop": "the proton moves to another O", "saddles_on_the_way": 1, "H_moves_Å": [2.97], "film's_change": {"furthest_move": "O by 0.53 Å", "move_over_0.5_Å": "1 O", "bonds_broken": "1 In–O", "bonds_made": "1 In–O"}, "saddle": {"its_unstable_mode_moves_most": "H", "hydrogen": [{"nearest_O_Å": 1.134, "next_O_Å": 1.31, "between_those_O_Å": 2.43, "nearest_O's_metals": "In at 2.03 Å (6 O), In at 2.08 Å (5 O)", "Bader_charge_e": 0.62}], "atoms_within_3.5_Å_of_the_moving_H_xyz": "H 0.00 0.00 0.00; O 0.72 -0.56 -0.67; O -0.95 0.72 0.54; In -0.29 2.21 -0.79; In -0.26 -2.22 -1.33; In -2.47 -0.72 0.67; O 2.47 -0.27 1.46; O -2.31 -1.24 -1.39; O -1.19 -2.69 0.57; In 2.23 -0.23 -2.07; O -0.69 1.32 -2.68; O 1.10 2.97 0.61; O 2.46 1.71 -1.41", "imaginary_wavenumber_cm⁻¹": 444}, "end": {"hydrogen_is": "a hydroxyl", "hydrogen": [{"nearest_O_Å": 0.972, "next_O_Å": 2.16, "between_those_O_Å": 3.12, "nearest_O's_metals": "In at 2.21 Å (6 O), In at 2.24 Å (5 O)", "Bader_charge_e": 0.59}]}, "end_over_the_start_eV": {"r²SCAN": 0.14, "HSE06": 0.06, "DD-PBE0": 0.07, "HISS": -0.07, "HSE06, relaxed": 0.07}, "barrier_eV": {"r²SCAN": 1.0, "HSE06": 0.94, "DD-PBE0": 0.95, "HISS": 0.91, "HSE06, relaxed": 0.95}, "barrier's_range_across_methods": {"eV": 0.1, "percent_of_their_mean": 10}, "zero-point_change_eV": -0.08, "rates": {"100 °C": {"prefactor_THz": 87.0, "log10_of_the_rate_per_second": {"r²SCAN": 0.4, "HSE06": 1.2, "DD-PBE0": 1.1, "HISS": 1.7, "HSE06, relaxed": 1.2}, "range_in_decades": 1.3, "H's_rate_over_D's": 2.8}, "250 °C": {"prefactor_THz": 41.0, "log10_of_the_rate_per_second": {"r²SCAN": 3.9, "HSE06": 4.5, "DD-PBE0": 4.5, "HISS": 4.9, "HSE06, relaxed": 4.5}, "range_in_decades": 0.9, "H's_rate_over_D's": 2.1}, "400 °C": {"prefactor_THz": 27.0, "log10_of_the_rate_per_second": {"r²SCAN": 5.9, "HSE06": 6.4, "DD-PBE0": 6.3, "HISS": 6.7, "HSE06, relaxed": 6.4}, "range_in_decades": 0.7, "H's_rate_over_D's": 1.7}}}, {"hop": "the proton moves to another O", "saddles_on_the_way": 1, "H_moves_Å": [2.55], "film's_change": {"furthest_move": "In by 1.20 Å", "move_over_0.5_Å": "1 In and 1 O", "bonds_broken": "1 In–O", "bonds_made": "2 In–O"}, "saddle": {"its_unstable_mode_moves_most": "H", "hydrogen": [{"nearest_O_Å": 1.19, "next_O_Å": 1.28, "between_those_O_Å": 2.47, "nearest_O's_metals": "In at 2.16 Å (6 O), In at 2.17 Å (6 O), In at 2.33 Å (6 O)", "Bader_charge_e": 0.6}], "atoms_within_3.5_Å_of_the_moving_H_xyz": "H 0.00 0.00 0.00; O 0.98 -0.67 -0.12; O -1.12 0.62 0.14; In -0.81 1.64 -1.74; In 1.52 -0.70 1.97; In -2.48 -0.95 0.08; O -1.25 -0.98 -2.15; In 0.11 -2.47 -1.32; O -0.12 0.60 2.77; O 0.15 2.93 -0.32; In 2.56 -0.27 -1.54; O 1.10 0.99 -2.61; O -1.37 -2.75 0.16; O 2.19 1.31 1.71; In 0.52 2.59 1.71", "imaginary_wavenumber_cm⁻¹": 891}, "end": {"hydrogen_is": "a hydroxyl", "hydrogen": [{"nearest_O_Å": 0.972, "next_O_Å": 2.29, "between_those_O_Å": 3.2, "nearest_O's_metals": "In at 2.19 Å (6 O), In at 2.19 Å (6 O), In at 2.37 Å (6 O)", "Bader_charge_e": 0.58}]}, "end_over_the_start_eV": {"r²SCAN": 0.7, "HSE06": 0.89, "DD-PBE0": 0.88, "HISS": 1.04}, "barrier_eV": {"r²SCAN": 1.13, "HSE06": 1.45, "DD-PBE0": 1.44, "HISS": 1.78, "HSE06, relaxed": 1.45}, "barrier's_range_across_methods": {"eV": 0.64, "percent_of_their_mean": 44}, "zero-point_change_eV": -0.2, "rates": {"100 °C": {"prefactor_THz": 250000.0, "log10_of_the_rate_per_second": {"r²SCAN": 2.1, "HSE06": -2.2, "DD-PBE0": -2.0, "HISS": -6.6, "HSE06, relaxed": -2.2}, "range_in_decades": 8.7, "H's_rate_over_D's": 4.1}, "250 °C": {"prefactor_THz": 58000.0, "log10_of_the_rate_per_second": {"r²SCAN": 5.9, "HSE06": 2.8, "DD-PBE0": 2.9, "HISS": -0.3, "HSE06, relaxed": 2.8}, "range_in_decades": 6.2, "H's_rate_over_D's": 2.7}, "400 °C": {"prefactor_THz": 29000.0, "log10_of_the_rate_per_second": {"r²SCAN": 8.0, "HSE06": 5.6, "DD-PBE0": 5.7, "HISS": 3.2, "HSE06, relaxed": 5.6}, "range_in_decades": 4.8, "H's_rate_over_D's": 2.1}}, "notes": ["At the end, relaxing in HSE06 led to another structure, with a move of 0.6 Å, so that has no value.", "Its prefactor is unusually large, as the modes are much softer at the saddle. The harmonic rate may be too high."]}]}, {"charge": "−1", "start": {"hydrogen_is": "H on metal", "hydrogen": [{"nearest_O_Å": 2.361, "its_metals": "Nb at 1.84 Å (5 O)", "Bader_charge_e": -0.5}]}, "search": "22 relaxations at neighbouring places, 12 NEBs and 21 saddles", "ionising": "It can give electrons to the conduction band, as it becomes a hydroxyl. In r²SCAN the lowest such way found has its top 1.18 eV over the start. That is only an upper bound, and has no rate, since the band lies well over its true edge at this k-point.", "hops": [{"hop": "H moves among the metals", "saddles_on_the_way": 1, "H_moves_Å": [2.27], "film's_change": {"furthest_move": "O by 0.98 Å", "move_over_0.5_Å": "2 O", "bonds_broken": "1 In–O", "bonds_made": "1 In–O and 1 Nb–O"}, "saddle": {"its_unstable_mode_moves_most": "H", "hydrogen": [{"nearest_O_Å": 2.502, "its_metals": "Nb at 2.15 Å (5 O), In at 2.19 Å (5 O)", "Bader_charge_e": -0.52}], "atoms_within_3.5_Å_of_the_moving_H_xyz": "H 0.00 0.00 0.00; Nb -1.87 -0.44 0.96; In 1.53 1.20 -1.01; O 1.38 1.78 1.08; O -1.96 1.43 0.63; O -2.16 -1.14 -0.72; O 0.78 -0.53 -2.39; O 1.99 -1.54 0.69; In 1.43 -0.04 2.24; O -0.78 -0.05 2.58; In -1.22 -1.18 -2.58; O -1.10 -2.54 1.68; In -0.49 3.09 0.91; In 2.20 -1.86 -1.55; O -1.83 1.17 -2.59; O 3.33 -0.02 -0.98", "imaginary_wavenumber_cm⁻¹": 216}, "end": {"hydrogen_is": "H on metal", "hydrogen": [{"nearest_O_Å": 2.419, "its_metals": "In at 1.76 Å (4 O), In at 2.04 Å (5 O)", "Bader_charge_e": -0.42}]}, "end_over_the_start_eV": {"r²SCAN": -0.14, "HSE06": -0.24, "DD-PBE0": -0.23, "HISS": -0.25, "HSE06, relaxed": -0.21}, "barrier_eV": {"r²SCAN": 0.27, "HSE06": 0.32, "DD-PBE0": 0.32, "HISS": 0.45, "HSE06, relaxed": 0.33}, "barrier's_range_across_methods": {"eV": 0.18, "percent_of_their_mean": 52}, "zero-point_change_eV": -0.06, "rates": {"100 °C": {"prefactor_THz": 11.0, "log10_of_the_rate_per_second": {"r²SCAN": 9.4, "HSE06": 8.7, "DD-PBE0": 8.7, "HISS": 7.0, "HSE06, relaxed": 8.5}, "range_in_decades": 2.4, "H's_rate_over_D's": 1.6}, "250 °C": {"prefactor_THz": 7.3, "log10_of_the_rate_per_second": {"r²SCAN": 10.3, "HSE06": 9.8, "DD-PBE0": 9.8, "HISS": 8.6, "HSE06, relaxed": 9.6}, "range_in_decades": 1.7, "H's_rate_over_D's": 1.4}, "400 °C": {"prefactor_THz": 6.1, "log10_of_the_rate_per_second": {"r²SCAN": 10.8, "HSE06": 10.4, "DD-PBE0": 10.4, "HISS": 9.5, "HSE06, relaxed": 10.3}, "range_in_decades": 1.3, "H's_rate_over_D's": 1.3}}}, {"hop": "H moves among the metals", "saddles_on_the_way": 1, "H_moves_Å": [3.43], "film's_change": {"furthest_move": "O by 0.66 Å", "move_over_0.5_Å": "1 O"}, "saddle": {"its_unstable_mode_moves_most": "H", "hydrogen": [{"nearest_O_Å": 2.374, "its_metals": "In at 1.82 Å (6 O), In at 2.26 Å (6 O)", "Bader_charge_e": -0.44}], "atoms_within_3.5_Å_of_the_moving_H_xyz": "H 0.00 0.00 0.00; In -1.01 0.58 -1.40; In 2.20 0.02 -0.52; O 1.27 -2.00 0.17; O 1.07 1.62 -1.42; O -2.41 0.71 0.30; O 2.00 0.31 1.68; O -1.77 -1.58 -1.43; In 0.99 -1.46 2.28; O -1.09 -0.72 2.64; Nb -1.96 1.15 2.03; In -0.19 -3.12 -0.95; O -0.16 -0.14 -3.38", "imaginary_wavenumber_cm⁻¹": 110}, "end": {"hydrogen_is": "H on metal", "hydrogen": [{"nearest_O_Å": 2.323, "its_metals": "In at 1.88 Å (6 O), In at 2.12 Å (5 O), In at 2.39 Å (5 O)", "Bader_charge_e": -0.46}]}, "end_over_the_start_eV": {"r²SCAN": 0.09, "HSE06": -0.04, "DD-PBE0": -0.03, "HISS": -0.07, "HSE06, relaxed": -0.04}, "barrier_eV": {"r²SCAN": 0.45, "HSE06": 0.46, "DD-PBE0": 0.46, "HISS": 0.54, "HSE06, relaxed": 0.47}, "barrier's_range_across_methods": {"eV": 0.09, "percent_of_their_mean": 20}, "zero-point_change_eV": -0.02, "rates": {"100 °C": {"prefactor_THz": 15.0, "log10_of_the_rate_per_second": {"r²SCAN": 7.1, "HSE06": 7.0, "DD-PBE0": 6.9, "HISS": 5.8, "HSE06, relaxed": 6.8}, "range_in_decades": 1.3, "H's_rate_over_D's": 1.2}, "250 °C": {"prefactor_THz": 13.0, "log10_of_the_rate_per_second": {"r²SCAN": 8.8, "HSE06": 8.7, "DD-PBE0": 8.7, "HISS": 7.9, "HSE06, relaxed": 8.6}, "range_in_decades": 0.9, "H's_rate_over_D's": 1.1}, "400 °C": {"prefactor_THz": 13.0, "log10_of_the_rate_per_second": {"r²SCAN": 9.8, "HSE06": 9.7, "DD-PBE0": 9.7, "HISS": 9.1, "HSE06, relaxed": 9.6}, "range_in_decades": 0.7, "H's_rate_over_D's": 1.1}}}]}], "note_on_the_runs": "A run of rough relaxations has up to four, with the time of all and the steps of the longest.", "run_times": ["rough r²SCAN relaxations of a search, in our DFT code, 10 runs (161 atoms): 429 to 1,609 s each on 4 vCPUs (AMD EPYC, Intel Xeon).", "rough r²SCAN bands, with their saddles and descents, in our DFT code, 58 runs (161 atoms): 145 to 7,422 s each on 4 vCPUs (AMD EPYC, Intel Xeon).", "r²SCAN saddle search and single point, in our DFT code, 8 runs (161 atoms): 274 to 1,614 s each on 8 vCPUs (AMD EPYC, Intel Xeon).", "single points in HSE06, DD-PBE0, HISS, with the search for lower states, in our DFT code, 2 runs (161 atoms): 51 to 58 s each on one H100.", "HSE06 saddle search and single point, in our DFT code, 2 runs (161 atoms): 33 to 48 s each on one H100.", "r²SCAN relaxation and single point, in our DFT code, 5 runs (161 atoms): 236 to 823 s each on 8 vCPUs (AMD EPYC, Intel Xeon).", "single points in HSE06, DD-PBE0, HISS, with the search for lower states, in our DFT code, 8 runs (161 atoms): 698 to 1,859 s each on 16 vCPUs (AMD EPYC, Intel Xeon).", "HSE06 relaxation and single point, in our DFT code, 5 runs (161 atoms): 444 to 705 s each on 16 vCPUs (AMD EPYC).", "the whole cell's rough r²SCAN force constants, by finite differences, in our DFT code, 8 runs (161 atoms): 160 to 218 s each on one H100.", "HSE06 saddle search and single point, in our DFT code, 3 runs (161 atoms): 727 to 982 s each on 16 vCPUs (AMD EPYC).", "single points in r²SCAN, HSE06, DD-PBE0, HISS, with the search for lower states, in our DFT code, 2 runs (161 atoms): 58 to 68 s each on one H100."]}